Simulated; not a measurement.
{"formula": "C6H4Br2O", "space_group": "P2_1/c", "property": "orbital make-up of the electronic states", "method": {"name": "r²SCAN+rVV10, with Löwdin's projections of the states", "program": "our DFT code", "known_error": "In our tests on 61 crystals, our DFT code and VASP agreed within 0.05 eV on a centre and 1 point on a share nine times in ten, but another choice of orbitals often changes a share by 10 to 60% of itself, and typically moves a centre by 0.1 eV, or by 0.3 for an early metal's d and 0.7 for a metal's p."}, "notes": ["Our DFT code projects the states on free atoms' orbitals, made orthogonal by Löwdin's method, and our own script averages over energy, so counts and shares are approximate.", "A shell's centre is the mean energy of the middle 80% of its filled states, over all its element's atoms, and its marks are the means around their 10% and 90% points. Its count includes its share of the bonds, so a formally empty shell has one too.", "What a shell has below the lowest energy that is counted, as in the 2s bands of N, O and F, is left out, so its count can be short.", "Energies are from the valence-band top, and states are counted down to −12 eV. A shell may have gaps between its marks, so its centre is a mean and needn't be a level. Weight in a distant band can pull a mark far out, and the centre too.", "The shares of the highest filled and the lowest empty state are means over any states that are degenerate with them. Those within 0.3 eV can differ, since a flatter band nearby can outweigh that state.", "The rest of the states lies in shells that aren't named, such as most elements' outer s, or in no orbital, as between the atoms.", "These states are calculated without spin–orbit coupling, which would split Br 4p.", "The remaining notes are on the crystal's structure and ground state.", "In a crystal of molecules, the gap in r²SCAN+rVV10 was typically 35 to 45% narrower than by G₀W₀ in our tests."], "structure": {"cell": {"a": 11.049, "b": 4.192, "c": 14.47, "beta": 92.24}, "sites": [["C", "4e", 0.1251, 0.0657, 0.101], ["C", "4e", 0.1557, 0.6088, 0.6804], ["C", "4e", 0.2106, 0.0903, 0.0339], ["C", "4e", 0.2688, 0.7523, 0.6934], ["C", "4e", 0.324, 0.5497, 0.5431], ["C", "4e", 0.3507, 0.7186, 0.6239], ["H", "4e", 0.0123, 0.0238, 0.2442], ["H", "4e", 0.0366, 0.1749, 0.0916], ["H", "4e", 0.2906, 0.6135, 0.2558], ["H", "4e", 0.3888, 0.5286, 0.4894], ["O", "4e", 0.0743, 0.6465, 0.7488], ["Br", "4e", 0.1691, 0.184, 0.4232], ["Br", "4e", 0.493, 0.0982, 0.3611]], "relaxed_in": "r²SCAN+rVV10", "starting_structure": "a measured one from the Crystallography Open Database"}, "values": {"filled_shells": {"C 2p": {"electrons_per_atom": 2.7, "centre_eV": -4.77, "lower_mark_eV": -9.2, "upper_mark_eV": -0.5}, "H 1s": {"electrons_per_atom": 0.6, "centre_eV": -6.19, "lower_mark_eV": -9.8, "upper_mark_eV": -3.6}, "O 2p": {"electrons_per_atom": 4.7, "centre_eV": -5.37, "lower_mark_eV": -9.9, "upper_mark_eV": -1.8}, "Br 4p": {"electrons_per_atom": 5.0, "centre_eV": -2.2, "lower_mark_eV": -5.3, "upper_mark_eV": -0.6}}, "shares_within_0.3_eV_of_the_valence_band_top_percent": {"C 2p": 63, "Br 4p": 28, "O 2p": 9, "the rest": 1}, "shares_within_0.3_eV_of_the_conduction_band_bottom_percent": {"C 2p": 83, "Br 4p": 6, "H 1s": 1, "the rest": 10}, "shares_of_the_highest_filled_state_percent": {"C 2p": 60, "Br 4p": 29, "O 2p": 10, "the rest": 1}, "shares_of_the_lowest_empty_state_percent": {"C 2p": 87, "Br 4p": 3, "the rest": 10}}, "ground_state": {"method": "r²SCAN+rVV10", "program": "our DFT code", "energy_above_hull_meV_per_atom": 237, "magnetic_order": "none"}, "run_times": {"this_property": ["Our DFT code, r²SCAN+rVV10 single point with density of states (52 atoms, 54 k-points, 260-point k-mesh for the density of states): 2.0 min on 16 vCPUs (Intel Xeon)."]}}